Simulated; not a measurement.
{"formula": "MnNi2Zn", "space_group": "Fm-3m", "property": "relaxed structure and formation energy", "method": {"name": "r²SCAN", "program": "dft", "known_error": "On magnetic metals in our tests, it missed measured formation enthalpies by 0.08 eV per atom and volumes by 2% on average. Its competing phases and elements may have used one too. Put on one zero, their energies agreed within 0.13 meV per atom in nine of ten, but about one magnetic run in fifty ended in another state."}, "notes": ["A learned potential took the relaxation's first steps, and DFT finished it. No distortion of lower symmetry was looked for, except any that an order of spins or orbitals brings, so the crystal may be unstable against one.", "The hull is built from a list of measured and predicted phases of these elements, in the same method. Most of those were relaxed by a learned potential and then loosely by DFT, which in a few left the potential's cell as it was.", "In our tests the cohesive energies of 22 transition metals missed by 0.4 eV per atom on average, and a compound carries its elements' errors in proportion.", "The states at the Fermi level are averaged over about 0.1 eV.", "The formation energy is relative to antiferromagnetic δ-Mn (lower in r²SCAN than its usual form), ferromagnetic fcc Ni and hcp Zn.", "Our list of phases has no other structure of this formula, so none was compared.", "The relaxed crystal is itself among the listed phases, one from the Materials Project.", "r²SCAN can give a metal moments that are too large, or that the real one lacks, and can choose the wrong order."], "values": {"formation_energy_eV_per_atom": -0.28, "energy_above_hull_meV_per_atom": 0, "cohesive_energy_eV_per_atom": 3.78, "band_gap_eV": 0.0, "states_at_fermi_level_per_eV_per_atom": 0.25, "unenhanced_sommerfeld_coefficient_mJ_per_K2_per_mol_of_atoms": 0.6, "density_g_per_cm3": 8.3, "volume_Å3_per_atom": 11.89, "magnetic_order": "ferromagnetic", "kind_of_order_is_decided_in_this_method": true, "net_moment_μB_per_formula_unit": 4.99, "dimensions_of_bonding": 3, "is_polar": false, "nearest_neighbours_Å": {"Mn–Ni": 2.49, "Ni–Zn": 2.49}, "neighbours": {"Mn": "8 Ni at 2.49 Å and 6 Zn at 2.88 Å", "Ni": "4 Mn at 2.49 Å, 4 Zn at 2.49 Å and 6 Ni at 2.88 Å", "Zn": "8 Ni at 2.49 Å and 6 Mn at 2.88 Å"}, "lowest_mixture_of_other_formulas": [{"formula": "MnNi", "space_group": "Pm-3m", "share_of_atoms": 0.5, "formation_energy_eV_per_atom": -0.292, "structure_is_from": "the Materials Project"}, {"formula": "NiZn", "space_group": "P4/mmm", "share_of_atoms": 0.5, "formation_energy_eV_per_atom": -0.254, "structure_is_from": "the Materials Project"}], "energy_above_that_mixture_meV_per_atom": -7}, "structure": {"cell": {"a": 5.751}, "sites": [["Mn", "4a", 0, 0, 0], ["Ni", "8c", 0.25, 0.25, 0.25], ["Zn", "4b", 0.5, 0.5, 0.5]], "relaxed_in": "r²SCAN", "before_relaxation": {"source": "a calculated one from the Materials Project", "space_group": "Fm-3m", "cell": {"a": 5.754}, "sites": [["Mn", "4a", 0, 0, 0], ["Ni", "8c", 0.25, 0.25, 0.25], ["Zn", "4b", 0.5, 0.5, 0.5]]}}, "run_times": {"relaxation_and_ground_state": ["The learned potential PET-OMat, first guess at the structure, which DFT may not use (4 atoms): 12 s on 4 vCPUs (AMD EPYC).", "r²SCAN single point, 7 runs (spin-polarised): from 7 s (4 atoms, 6×6×6 k-mesh) to 27 s (8 atoms, 968 k-points) on 4 vCPUs (AMD EPYC), summing to 1.9 min.", "r²SCAN single point (16 atoms, 256 k-points, spin-polarised, light settings): 7 s on 16 vCPUs (AMD EPYC).", "r²SCAN relaxation (4 atoms, 9×9×9 k-mesh, spin-polarised, 5 steps): 12 s on 4 vCPUs (AMD EPYC).", "r²SCAN relaxation, 4 runs (spin-polarised): from 9 s (4 atoms, 16×16×16 k-mesh, 3 steps) to 13 s (8 atoms, 392 k-points, 8 steps) on 16 vCPUs (AMD EPYC), summing to 42 s.", "r²SCAN single point (4 atoms, 1,024 k-points, spin-polarised, light settings): 12 s on 4 vCPUs (AMD EPYC).", "r²SCAN single point with band energies (4 atoms, 16×16×16 k-mesh, bands at 145 k-points, spin-polarised): 14 s on 4 vCPUs (AMD EPYC).", "Together these used 24 vCPU-minutes."]}}